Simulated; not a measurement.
{"material": "amorphous W₅₃Zr₂₈Al₁₄Cu₅", "family": "amorphous metals", "design": {"base": "W", "second": "Zr", "second_percent": 28, "third": "Al", "third_percent": 14, "fourth": "Cu", "fourth_percent": 5}, "nominal_atomic_percent": {"Al": 14.0, "Cu": 5.0, "W": 53.0, "Zr": 28.0}, "method": "One cell of this glass, which learned potentials quenched from the melt and DFT then relaxed. One cell's values scatter about the glass's. So fast a quench leaves more disorder than a real glass has, and the composition may really crystallise or unmix. VASP then calculated the cells in r²SCAN at one k-point, without spin. A cell counts as relaxed if no force is over 0.15 eV/Å. For the moduli, our DFT code relaxed the atoms of this cell further, to a tolerance of 0.01 eV/Å, in r²SCAN at one k-point, at VASP's volume and with spin treated as in VASP. No atom moved by more than 0.05 Å. Our DFT code then relaxed the atoms again under each of six strains, at ±1%. A cell gives no moduli if an atom then moves by over 0.15 Å. One k-point is coarse for a metal, so a finer mesh could move the moduli either way. The moduli are Voigt's averages, an upper bound. Neighbours are counted within the mean of their solid-angle shells, and their means are over the atoms. The mean bond length averages each kind of bond's median. The formation energy is from the elements' crystals and molecules, whose runs had their own cutoff and k-meshes, with no correction.", "check_against_measurements": {"summary": "Against measurements on amorphous metals, this method's mean error, and its root-mean-square error in a change, were: density 3% high and 9% (31 cases); Young's modulus 9% low and 17% (58 cases, and 2 with no value). Over amorphous materials of all sorts, they were 1% high and 2% for 50 bond lengths, and 1% high and 13% for 53 coordination numbers. No formation energy or thermal conductivity was compared. Magnetisations were compared almost only for alloys rich in Fe, Co and Ni. The spins start parallel, so a dilute alloy can keep a moment here and really be no ferromagnet, as Co₄₅Y₅₅ did, with 0.12 T. Moduli for which DFT relaxed the atoms under strain, as here, weren't compared with measurements. In those that were, a learned potential proposed how the atoms shift, which relaxes them less fully, and so gives stiffer values. So this record's method is probably further below measured moduli, on average, than that comparison shows.", "properties": {"density": {"bar": "missed, with an error in a change of 9%, against a bar of 5.5% and 80% for predicting no change", "least_change_taken_as_resolved": "10%"}, "Young's modulus": {"bar": "unchecked", "least_change_taken_as_resolved": "22%"}}}, "atoms_in_the_cell": {"Al": 15, "Cu": 5, "W": 55, "Zr": 29}, "density_g_per_cm3": 12.038, "youngs_modulus_gpa": 113.682, "mean_coordination": 12.269, "mean_bond_length_angstrom": 2.946, "formation_energy_ev_per_atom": 0.183, "bulk_modulus_gpa": 165.482, "shear_modulus_gpa": 41.025, "failures": [], "structure_from_the_learned_potential": {"cubic_cell_side_angstrom": 12.31, "positions_angstrom": {"Al": [[4.365, 2.555, 11.169], [7.346, 3.807, 3.727], [5.821, 6.04, 9.206], [5.219, 5.479, 4.657], [0.644, 8.635, 4.902], [10.387, 8.18, 6.714], [1.056, 9.186, 9.913], [10.358, 6.35, 12.081], [5.287, 11.834, 0.829], [2.748, 0.551, 11.437], [8.83, 2.296, 12.179], [0.031, 11.943, 2.556], [7.656, 2.152, 8.532], [2.301, 8.218, 0.148], [4.901, 9.11, 6.407]], "Cu": [[6.853, 0.359, 2.916], [11.455, 10.298, 4.039], [5.45, 7.968, 4.18], [7.745, 10.888, 10.339], [6.91, 2.436, 10.925]], "W": [[4.295, 11.96, 3.387], [0.756, 11.09, 12.137], [6.014, 6.852, 6.685], [3.928, 5.283, 7.128], [11.09, 6.407, 4.83], [9.335, 10.806, 5.972], [5.08, 3.341, 8.753], [8.735, 8.253, 1.228], [1.528, 11.246, 4.659], [7.548, 6.887, 11.287], [0.97, 1.389, 0.874], [5.623, 1.197, 7.21], [3.171, 7.201, 5.454], [3.417, 7.039, 2.558], [3.437, 9.626, 4.092], [6.446, 9.389, 12.223], [5.33, 4.578, 2.231], [1.874, 3.34, 11.546], [11.037, 4.912, 2.594], [10.61, 5.317, 7.376], [0.705, 6.297, 1.134], [3.048, 4.241, 3.91], [8.692, 6.314, 5.92], [6.518, 2.303, 1.34], [4.329, 11.052, 8.178], [10.512, 2.642, 7.734], [1.111, 9.292, 2.286], [2.407, 9.771, 6.692], [4.282, 9.386, 1.583], [4.63, 7.364, 11.378], [3.139, 5.236, 0.729], [8.982, 2.183, 2.376], [1.256, 3.783, 2.136], [11.493, 4.245, 9.561], [2.567, 11.496, 1.615], [2.027, 1.519, 3.919], [3.229, 1.449, 8.92], [9.321, 9.895, 8.523], [11.894, 8.55, 12.126], [9.082, 8.937, 11.088], [10.623, 10.17, 1.338], [10.657, 0.098, 7.955], [7.646, 8.857, 6.172], [11.528, 2.271, 2.849], [11.131, 7.674, 2.483], [1.944, 11.528, 9.097], [11.062, 10.735, 10.559], [1.193, 6.33, 3.733], [7.494, 11.717, 7.872], [10.81, 0.489, 0.502], [3.505, 0.098, 6.011], [3.519, 4.996, 10.108], [9.44, 8.759, 4.176], [3.421, 2.823, 6.336], [5.941, 7.054, 1.355]], "Zr": [[3.698, 2.119, 1.563], [8.203, 11.737, 0.45], [6.974, 4.159, 6.726], [11.322, 3.548, 0.058], [11.058, 7.611, 9.418], [5.758, 0.273, 10.125], [9.383, 11.893, 3.252], [8.826, 4.382, 10.086], [6.293, 9.03, 9.093], [6.888, 9.822, 2.821], [3.797, 10.191, 11.012], [9.801, 3.733, 4.916], [3.461, 7.774, 8.677], [5.244, 2.135, 4.353], [6.227, 11.395, 5.386], [1.1, 6.27, 10.681], [8.372, 7.023, 8.523], [0.86, 6.934, 7.149], [5.895, 4.73, 11.737], [0.172, 1.336, 10.174], [9.352, 0.705, 10.045], [1.036, 1.098, 7.04], [8.359, 4.789, 1.136], [11.334, 0.702, 5.218], [1.618, 3.899, 8.352], [7.807, 6.647, 3.531], [8.303, 1.356, 5.758], [0.513, 3.844, 5.287], [12.113, 10.277, 7.314]]}}, "structure_relaxed_by_dft": {"cubic_cell_side_angstrom": 12.297, "positions_angstrom": {"Al": [[4.104, 2.763, 11.021], [7.414, 3.838, 3.823], [5.959, 6.023, 9.183], [5.231, 5.325, 4.756], [0.631, 8.661, 4.974], [10.424, 8.258, 6.678], [1.062, 9.13, 9.857], [10.338, 6.312, 11.97], [5.258, 11.728, 0.837], [2.718, 0.543, 11.377], [8.795, 2.265, 12.232], [0.04, 11.859, 2.569], [7.62, 2.161, 8.599], [2.328, 8.19, 0.077], [4.919, 9.049, 6.3]], "Cu": [[6.814, 0.28, 2.931], [11.417, 10.382, 4.221], [5.363, 7.804, 4.081], [7.447, 10.863, 10.342], [6.785, 2.382, 11.083]], "W": [[4.258, 11.9, 3.394], [0.771, 11.008, 12.113], [6.063, 6.825, 6.678], [3.945, 5.331, 7.208], [11.12, 6.438, 4.833], [9.321, 10.866, 5.983], [5.018, 3.359, 8.691], [8.682, 8.271, 1.196], [1.538, 11.291, 4.692], [7.612, 6.91, 11.221], [0.947, 1.326, 0.864], [5.602, 1.267, 7.192], [3.126, 7.095, 5.421], [3.417, 6.867, 2.476], [3.369, 9.535, 4.105], [6.444, 9.312, 12.223], [5.382, 4.593, 2.266], [1.648, 3.295, 11.533], [11.09, 4.823, 2.634], [10.808, 5.374, 7.317], [0.736, 6.254, 1.071], [3.09, 4.212, 3.835], [8.764, 6.296, 5.863], [6.602, 2.34, 1.509], [4.346, 11.055, 8.085], [10.42, 2.68, 7.79], [1.045, 9.233, 2.316], [2.43, 9.81, 6.637], [4.25, 9.262, 1.613], [4.754, 7.431, 11.282], [3.106, 5.145, 0.51], [9.039, 2.2, 2.454], [1.302, 3.776, 2.077], [11.468, 4.28, 9.581], [2.567, 11.386, 1.595], [2.073, 1.604, 3.888], [3.143, 1.383, 8.798], [9.254, 9.925, 8.521], [11.928, 8.496, 12.114], [9.103, 9.024, 11.04], [10.678, 10.066, 1.423], [10.545, 0.143, 7.979], [7.691, 8.886, 6.101], [11.674, 2.233, 2.89], [10.977, 7.423, 2.318], [1.958, 11.451, 9.069], [11.072, 10.74, 10.524], [1.14, 6.441, 3.65], [7.481, 11.764, 7.88], [10.79, 0.41, 0.527], [3.478, 0.174, 5.98], [3.594, 5.335, 10.148], [9.512, 8.669, 4.141], [3.41, 2.935, 6.332], [6.014, 7.058, 1.362]], "Zr": [[3.77, 2.067, 1.489], [8.167, 11.648, 0.512], [7.036, 4.204, 6.811], [11.274, 3.479, 0.057], [10.989, 7.622, 9.44], [5.584, 0.394, 10.09], [9.343, 11.817, 3.247], [8.768, 4.379, 10.113], [6.294, 8.987, 8.964], [6.873, 9.746, 2.968], [3.845, 10.216, 10.956], [9.9, 3.712, 5.001], [3.537, 7.832, 8.645], [5.246, 2.162, 4.326], [6.21, 11.435, 5.438], [0.995, 6.213, 10.592], [8.449, 7.043, 8.431], [0.949, 6.984, 7.244], [5.894, 4.733, 11.759], [0.081, 1.277, 10.137], [9.231, 0.59, 10.151], [0.984, 1.22, 7.01], [8.403, 4.833, 1.181], [11.28, 0.745, 5.228], [1.661, 3.854, 8.455], [7.769, 6.65, 3.54], [8.274, 1.416, 5.741], [0.648, 4.018, 5.304], [12.109, 10.382, 7.275]]}}, "run_times": ["tight r²SCAN relaxation in our DFT code, 6 runs (96 to 104 atoms): 30 to 99 s each on 16 vCPUs (AMD EPYC).", "r²SCAN relaxations in our DFT code at a strain of each sign, 18 runs (96 to 104 atoms): 68 to 285 s each on 16 vCPUs (AMD EPYC, Intel Xeon)."]}